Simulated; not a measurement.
{"formula": "Ca2MnPd3Sb4", "space_group": "P-4m2", "property": "plasma frequency and Fermi velocity", "method": {"name": "r²SCAN", "program": "The DFT code and BoltzTraP2 26.3.1", "known_error": "In our tests on 28 metals, its plasma frequencies missed the measured ones by 13% in the median and were mostly too high, most of all in the magnets Fe and FeSn, at 1.7 and 2.6 times the measured."}, "notes": ["BoltzTraP2 interpolated the bands from 1440 irreducible k-points. The sums over the Fermi surface are at 300 K, without spin–orbit coupling. The plasma frequency is Drude's, unscreened. All electrons are taken to have one mean free path λ, which isn't calculated. Correlations that make electrons heavier are left out.", "These are the figures of the magnetic order that is given, and can change much with that order.", "The remaining notes are on the crystal's structure and ground state.", "r²SCAN can give a metal moments that are too large, or that the real one lacks, and can choose the wrong order."], "structure": {"cell": {"a": 4.445, "c": 11.522}, "sites": [["Ca", "2g", 0, 0.5, 0.2436], ["Mn", "1a", 0, 0, 0], ["Pd", "1b", 0.5, 0.5, 0], ["Pd", "2g", 0, 0.5, 0.6356], ["Sb", "1c", 0.5, 0.5, 0.5], ["Sb", "1d", 0, 0, 0.5], ["Sb", "2g", 0, 0.5, 0.8629]], "relaxed_in": "r²SCAN", "starting_structure": "a calculated one from the Alexandria database"}, "values": {"plasma_frequency_eV": 3.77, "rms_fermi_velocity_1e5_m_per_s": 6.04, "resistivity_times_mean_free_path_1e-16_ohm_m2": 23.8, "lowest_plasma_frequency_eV": 2.23, "highest_plasma_frequency_eV": 4.34, "resistivity_times_mean_free_path_along_best_axis_1e-16_ohm_m2": 18.5, "resistivity_times_mean_free_path_along_worst_axis_1e-16_ohm_m2": 56.5, "spin_polarisation_of_current_percent": -9}, "ground_state": {"method": "r²SCAN", "program": "dft", "energy_above_hull_meV_per_atom": 48, "magnetic_order": "ferromagnetic"}, "notes_on_the_results": {"notes": ["The plasma frequency is 4.34 eV in the ab plane and 2.23 along c, with a root mean square of 3.77.", "The resistivity times λ is 18.5 × 10⁻¹⁶ Ω m² in the ab plane and 56.5 along c, with a harmonic mean of 23.8.", "The mean plasma frequency is 2.55 eV for the majority spin and 2.78 eV for the minority spin, which add in squares. In these sums the two spins have 0.16 and 0.18 states per eV and atom, with root-mean-square velocities of 5.98 and 6.10 × 10⁵ m/s. With one relaxation time, the current's spin polarisation is 9%, in favour of the minority spin."]}, "run_times": {"this_property": ["r²SCAN single point with band energies, 11 runs (10 atoms, 512 k-points, spin-polarised): from 32 s (bands at 45 k-points) to 93 s (bands at 320 k-points) on 16 vCPUs (AMD EPYC), summing to 12 min.", "BoltzTraP2, band interpolation and Boltzmann transport, 5 runs (10 atoms): from 6 s (10 bands, 45 irreducible k-points) to 24 s (11 bands, 1,440 irreducible k-points) on 4 vCPUs (AMD EPYC), summing to 57 s.", "Together these used 3.2 vCPU-hours."]}}